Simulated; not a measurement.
{"formula": "BaRh4Sb12", "space_group": "Im-3", "property": "plasma frequency and Fermi velocity", "method": {"name": "r²SCAN+rVV10", "program": "The DFT code and BoltzTraP2 26.3.1", "known_error": "In our tests on 28 metals, its plasma frequencies missed the measured ones by 13% in the median and were mostly too high, most of all in the magnets Fe and FeSn, at 1.7 and 2.6 times the measured."}, "notes": ["BoltzTraP2 interpolated the bands from 213 irreducible k-points. The sums over the Fermi surface are at 300 K, without spin–orbit coupling. The plasma frequency is Drude's, unscreened. All electrons are taken to have one mean free path λ, which isn't calculated. Correlations that make electrons heavier are left out."], "structure": {"cell": {"a": 9.377}, "sites": [["Ba", "2a", 0, 0, 0], ["Rh", "8c", 0.25, 0.25, 0.25], ["Sb", "24g", 0, 0.1577, 0.3441]], "relaxed_in": "r²SCAN+rVV10", "starting_structure": "a calculated one from the Alexandria database"}, "values": {"plasma_frequency_eV": 2.02, "rms_fermi_velocity_1e5_m_per_s": 2.91, "resistivity_times_mean_free_path_1e-16_ohm_m2": 37.9}, "ground_state": {"method": "r²SCAN+rVV10", "program": "dft", "energy_above_hull_meV_per_atom": 12, "magnetic_order": "none"}, "notes_on_the_results": {"notes": ["On their own k-mesh, these sums have 0.45 states per eV and atom at the Fermi level."]}, "run_times": {"this_property": ["r²SCAN+rVV10 single point with band energies, 7 runs (17 atoms, 5×5×5 k-mesh): from 15 s (bands at 18 k-points) to 75 s (bands at 320 k-points) on 16 vCPUs, summing to 4.2 min.", "BoltzTraP2, band interpolation and Boltzmann transport, 4 runs (17 atoms, 7 bands): from 2 s (83 irreducible k-points) to 3 s (213 irreducible k-points) on 4 vCPUs (AMD EPYC), summing to 11 s.", "Together these used 68 vCPU-minutes."]}}